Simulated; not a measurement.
{"fragment": "Co(CO)2", "formula": "CoC2O2", "covered_by": "Si*, 18 in the cell, or 16.1 a nm²", "face": "CoSi₂(111)", "about": "Part of a network of reactions for the thermal atomic layer deposition of CoSi2 on itself. The slab was cut from the crystal at rev-vdW-DF2's lattice (a = 5.349 Å), and is 10.7 Å thick, with its lowest 50% of atoms held and Si outermost. In rev-vdW-DF2 it had the lowest surface energy of 18 endings of 9 low-index faces that aren't polar, each in its smallest cell, at chemical potentials midway between those of the film's equilibria with its two neighbouring solids. In rev-vdW-DF2's tests of this slab with Cl, CO and an adatom, a finer k-mesh than the energies' moved an energy of adsorption by up to 0.02 eV (1.6%), a wider cell (where the site was the same) by 0.01 eV (1.2%), and more held layers by 0.09 eV (7.5%), where the percentages are of those energies' mean size.", "method": "Plane-wave PAW DFT in our DFT code. rev-vdW-DF2 made the structures and vibrations, from starts that learned potentials proposed, and r²SCAN+rVV10, optB88-vdW and RPBE are single points on those structures. optB88-vdW is close kin to rev-vdW-DF2, so their agreement shows little. RPBE has no dispersion, so it binds large fragments too weakly, to the slab and to each other. A star marks what is adsorbed. Energies are electronic, with no zero-point energy unless they say so. PET-MAD ran with D3 dispersion. The slab is Co36Si72, with its lowest 54 atoms held, in a cell of 1.12 nm² by 30 Å, with a dipole correction. Its k-mesh is 2×2 shifted for structures and 3×3 shifted for energies, which are extrapolated from a Gaussian smearing of 0.2 eV. Each energy had a search for lower electronic states. rev-vdW-DF2's also tested for a magnet, and the other methods have spin only where it found one. In a bond or a structure the slab's atoms are marked (s) and the layer's (l), and z is from the slab's highest atom under the layer alone. Atoms count as bonded within 1.22 times the sum of their covalent radii plus 0.1 Å, and hollows of different stacking aren't told apart. Wavenumbers are with the slab held still, so by the reduced mass the stretch of a bond to one of its atoms is too low, by up to about half where that atom is much the lighter. The layer is held still too, so the stretch of a heavy atom's bond to one of its light atoms can be several times too low. The layer serves as the surface. Its atoms stay near their places in the lowest arrangement found in which all touch the slab, and none of the slab's moves by over about 1.8 Å. Each energy is taken against that layer alone. Whatever the equation names is added to the whole layer. Whether such a layer would form, or last at a process's temperature, isn't tested here.", "the_layer_alone_in_rev-vdW-DF2": {"copies_by_their_bonds": {"Si to 1 Si": 9, "Si to 1 Co and 3 Si": 9}, "contacts_of_bonding_length_between_copies": {"Si–Si": 27}}, "known_errors": ["Against 9 binding energies of H, O and small molecules on Ru, Rh and Ir, derived from measurements, the mean absolute error was 0.33 eV (29% of the mean size) in rev-vdW-DF2, 0.49 (43%) in r²SCAN+rVV10, 0.33 (29%) in optB88-vdW and 0.29 (25%) in RPBE. In rev-vdW-DF2, all of them were too strong. RPBE's error is mostly that of NH₃ and two alkanes, which it binds too weakly or not at all. In rev-vdW-DF2, 7 differences between them of over 0.2 eV (0.61 on average) were 25% off, and 100% had the right sign. So rev-vdW-DF2 missed our pass mark (0.2 eV and 25%, with differences under 50% off and 85% right in sign). Trends between faces are barely tested. No measured case had a halogen, a precursor or a large ligand, or was on Mo or a compound.", "In all 26 whole reactions that were checked against tabulated enthalpies (of metal halides, carbonyls and RuO₄), all four methods put the way from the gaseous precursor to the film too far uphill, by a mean 1.6 to 1.9 eV a molecule (47% to 57% of the mean size). Their spread doesn't show this error, and how it's shared among the steps is unknown.", "That check is of clean faces. Among spectators only two values were checked, water's binding among O on Ru and CO's barrier to burning among O on Rh (with 0.44 of a layer, against the measured 0.5), and the mean absolute error was 0.18 eV (20% of the mean size) in rev-vdW-DF2, 0.33 (37%) in r²SCAN+rVV10, 0.18 (21%) in optB88-vdW and 0.27 (30%) in RPBE. These are too few for a pass.", "A lower arrangement may exist. A fragment that is no step's reactant has seldom had such a start.", "Of 161 random states and tops on covered faces, a search twice as long from another seed found one lower by over 0.1 eV for 29 (18%), by 1.12 eV at most, and only a higher one for 25. It found one for 1 of the 2 that had none.", "In 14 random cases with no spin in the narrower cells, VASP's r²SCAN+rVV10 gave the saddles' heights over their two ends within 0.008 eV of this program's on average (1.0% of their mean size), and 0.04 eV at worst."], "search": "The learned potential PET-MAD relaxed 112 starts, and then 96 changes to the lowest. Another learned potential relaxed the lowest again, with more starts. DFT relaxed 2 of the proposed structures.", "reaction": "Co(solid) + 2 CH4(g) + 2 H2O(g) → Co(CO)2* + 6 H2(g)", "its_energy_eV": {"covered": {"rev-vdW-DF2": 2.55, "r²SCAN+rVV10": 3.02, "optB88-vdW": 2.41, "RPBE": 3.09, "range": "0.68 eV, 25% of their mean size (0.61 eV without RPBE)", "signs": "agree"}, "clean": {"rev-vdW-DF2": 2.12, "r²SCAN+rVV10": 2.65, "optB88-vdW": 2.06, "RPBE": 2.75}}, "rise_from_the_clean_face_eV": {"rev-vdW-DF2": 0.43, "r²SCAN+rVV10": 0.37, "optB88-vdW": 0.34, "RPBE": 0.34, "range": "0.09 eV, 24% of their mean size (0.09 eV without RPBE)", "signs": "agree"}, "in_rev-vdW-DF2": {"bonded": "Co to 4 Si", "bonded_on_the_clean_face": "Co to 3 Co and 4 Si; C to 1 Co", "bonds_to_the_slab_Å": {"Co1–Si(l)": [2.26, 2.34, 2.4, 2.41]}, "own_bonds_Å": {"Co1–C2": 1.76, "C2–O3": 1.16, "Co1–C4": 1.76, "C4–O5": 1.16}, "bader_charge_e": -0.37, "bader_charges_e": {"Co1": 0.07, "C2": 0.88, "O3": -1.1, "C4": 0.88, "O5": -1.1}, "work_function_eV": {"the_layer_alone": 5.13, "with_it": 5.18}, "wavenumbers_cm-1": "38 60 62 98 142 180 188 362 393 474 507 530 542 1971 1997", "structure_Å": "Co1 0.00 0.00 3.57; C2 -0.79 1.06 4.73; O3 -1.33 1.69 5.54; C4 0.52 -1.22 4.72; O5 0.79 -2.00 5.53; Si(l) 1.92 -0.98 2.50; Si(l) -1.83 -1.06 2.56; Si(l) 0.11 2.15 2.50; Si(l) 0.02 0.01 1.30"}, "run_times": ["a search for a fragment's layers with the learned potential PET-MAD (134 atoms): 4,875 s on 16 vCPUs (AMD EPYC).", "anneals by molecular dynamics, and relaxations with a learned potential, and not DFT (126 atoms): 145 s on one shared H100.", "relaxations with a learned potential, and not DFT, 2 runs (126 to 131 atoms): 2 to 36 s each on one shared H100.", "rev-vdW-DF2 relaxation of a slab in our DFT code, 5 runs (126 to 131 atoms): 55 to 379 s each on 16 vCPUs (AMD EPYC).", "rev-vdW-DF2 single point on a slab in our DFT code, with a search for lower electronic states, 4 runs (126 to 131 atoms): 33 to 497 s each on 16 vCPUs (AMD EPYC).", "a search for a fragment's poses with the learned potential PET-MAD (131 atoms): 1,754 s on 16 vCPUs (AMD EPYC).", "r²SCAN+rVV10 single point on a slab in our DFT code, with a search for lower electronic states, 2 runs (126 to 131 atoms): 220 to 426 s each on 16 vCPUs (AMD EPYC, Intel Xeon).", "optB88-vdW single point on a slab in our DFT code, with a search for lower electronic states, 2 runs (126 to 131 atoms): 64 to 94 s each on 16 vCPUs (AMD EPYC, Intel Xeon).", "RPBE single point on a slab in our DFT code, with a search for lower electronic states, 2 runs (126 to 131 atoms): 60 to 63 s each on 16 vCPUs (AMD EPYC).", "rev-vdW-DF2 force constants of an adsorbate by finite differences in our DFT code (131 atoms): 576 s on 16 vCPUs (AMD EPYC)."]}